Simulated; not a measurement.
{"title": "GeH₃SiH₃(g) → GeH₃* + SiH₃*, at an adatom and the nearest rest atom (bare Si and bare Si) on Si(111)-2×2 with adatoms", "sort": "dissociative adsorption", "process": "epitaxy on Si from the vapour, or its doping, pretreatment or contamination", "equation": "GeH₃SiH₃(g) → GeH₃* + SiH₃*", "surface": "Si(111)-2×2 with adatoms: one adatom over a second-layer atom (the T4 site) and one rest atom in each 2×2 unit, as a model of the clean face's larger reconstruction. It is clean. The site is an adatom and the nearest rest atom (Si and Si), which are bare. In the equation, * marks a group on the surface.", "molecules": ["germylsilane"], "series": [{"series": "dissociative adsorption, as the reaction changes (crystal: Si; face: (111)-2×2 with adatoms; cover of the other sites: none; at an adatom and the nearest rest atom (bare Si and bare Si))", "what_changes": "the reaction", "here": "GeH₃SiH₃(g) → GeH₃* + SiH₃*"}, {"series": "dissociative adsorption, as the crystal changes (reaction: GeH₃SiH₃(g) → GeH₃* + SiH₃*; face: (111)-2×2 with adatoms; cover of the other sites: none; site: an adatom and the nearest rest atom)", "what_changes": "the crystal", "here": "Si, at an adatom and the nearest rest atom (bare Si and bare Si)"}], "method": {"slab": "The slab has 8 atomic layers, and was built at the bulk's r²SCAN+rVV10 lattice constants. Its lowest two layers are held, as is the underside's ending of H. The top's reconstruction and cover were chosen, and weren't tested against others. For this record DFT relaxed all but the 36 held atoms of the slab's 111 (Si₉₉H₁₂), in a periodic cell of 13.31 by 13.31 Å at 60° (1.54 nm²) that is 30 Å high.", "dft": "Plane-wave PAW DFT in our DFT code, with a cutoff of 510 eV (around which the plane waves fade out), a 2×2 mesh of k-points shifted from Γ by 0.5 and 0.5 of a step, Gaussian smearing of 0.02 eV and a dipole correction. Each gas is one molecule in a box, at the same cutoff. Structures were converged on r²SCAN+rVV10's own forces, to 0.03 eV/Å unless a doubt says otherwise, by our optimiser, in which a learned potential only chooses the next point. Each energy is then a single point with a search for lower electronic states, magnetic ones included. The values in HSE06-D3(BJ), rev-vdW-DF2 and RPBE are such single points on r²SCAN+rVV10's structures, and not those methods' own minima or saddles. RPBE has no dispersion term, so can put a state that dispersion binds, as it does a large adsorbed molecule, far too high.", "search": "Paths were searched with the potential PET-MAD (PET-MAD-S 1.6, learned from r²SCAN without spin), with D3(BJ) added. From 4 choices of reacting atoms it relaxed 111 poses with the bonds half made, tried to climb from 18 of them to saddles, and drove the bonds from 10 other starts, and found 9 paths, repeats included. The choices were of these sorts: GeH₃ goes to the Si adatom and SiH₃ to the Si rest atom; GeH₃ goes to the Si rest atom and SiH₃ to the Si adatom. 2 of the lowest paths were then tried in DFT. The record gives one that runs downhill from the gas if there is one, and otherwise the lowest, preferring those without side reactions. Each saddle has a negative curvature in DFT, and was followed down on both sides. A lower path, or another reaction altogether, may exist. Any barrier between the gas and the path's start wasn't searched for in DFT.", "zero_point_terms": "They are harmonic, from the vibrations of 17 atoms at and around the reacting bonds, with all the others held. Each is for r²SCAN+rVV10's own states, and needn't suit a method whose value is between others.", "warnings": "The optimiser's points go through the program's interface for dynamics, which can warn of a trajectory's energy whenever the search jumps to an unrelated structure. A real change of electronic state at a given structure shows against its single point, and is then listed as a doubt."}, "known_errors": ["This sort of step missed our check against measurements. Against 3 measured activation energies of hydrides' and HCl's sticking on Si(001) and Ge(001), with zero-point terms added and the lowest of our mechanisms for each, r²SCAN+rVV10 was off by 0.33 eV on average (98% of their mean size), and too low in each. On the same structures the error was 0.26 eV (77%) in HSE06-D3(BJ), 0.21 eV (62%) in rev-vdW-DF2, 0.19 eV (57%) in RPBE. An apparent activation energy of sticking is only a rough measure of the saddle's energy from the gas.", "In 94 random steps of this kind, a second search with two to four times the tries found a path more than 0.1 eV lower, or one with no barrier, in 6, where barriers averaged 1.0 eV. Six slower ones hadn't ended, and neither search can find a mechanism that wasn't among its routes.", "On our structures, mostly of non-metals, VASP's single points repeated 133 of r²SCAN+rVV10's barriers to 0.008 eV on average (1% of their mean size), and 159 reaction energies to 0.012 eV (1%). A finer k-mesh moved such values by under 0.01 eV on average (under 1%), and by 0.17 eV at most.", "Energies are electronic ones, extrapolated to no smearing, with no zero-point, thermal or entropy terms and no spin–orbit coupling. They hold for this slab and coverage, and the slab's size wasn't varied for this case."], "reacting_bonds": {"site_and_mechanism": "GeH₃ goes to the Si adatom and SiH₃ to the Si rest atom", "bonds_to_form": ["Ge112–Si110", "Si113–Si3"], "bonds_to_break": ["Ge112–Si113"]}, "outcome": "One saddle was found on the path.", "values": [{"quantity": "barrier", "definition": "The energy of the saddle less that of the adsorbed complex. The path itself starts 0.17 eV above the latter, and no barrier between those two was calculated.", "eV": {"r²SCAN+rVV10": 0.44, "HSE06-D3(BJ)": 0.45, "rev-vdW-DF2": 0.47, "RPBE": 0.48}, "agreement": "The slab's 3 methods with dispersion span 0.03 eV, or 7% of r²SCAN+rVV10's value.", "zero_point_term_to_add_eV": {"r²SCAN+rVV10": -0.02}}, {"quantity": "saddle's energy from the gas", "definition": "The energy of the saddle less that of the reactants apart. It's negative where the saddle lies below the gas's level.", "eV": {"r²SCAN+rVV10": 0.07, "HSE06-D3(BJ)": -0.1, "rev-vdW-DF2": 0.07, "RPBE": 0.66}, "agreement": "The slab's 3 methods with dispersion disagree on the sign, and span 0.17 eV. RPBE, without dispersion, has the same sign as r²SCAN+rVV10.", "zero_point_term_to_add_eV": {"r²SCAN+rVV10": -0.01}}, {"quantity": "reverse barrier", "definition": "The energy of the saddle less that of the path's end.", "eV": {"r²SCAN+rVV10": 2.23, "HSE06-D3(BJ)": 2.35, "rev-vdW-DF2": 2.05, "RPBE": 2.16}, "agreement": "The slab's 3 methods with dispersion span 0.30 eV, or 13% of r²SCAN+rVV10's value.", "zero_point_term_to_add_eV": {"r²SCAN+rVV10": -0.06}}, {"quantity": "largest rise", "definition": "Each method's own largest rise from one state to a later one, between the reactants and the products, among the states that it calculated. In r²SCAN+rVV10 it's from the adsorbed complex to the saddle.", "eV": {"r²SCAN+rVV10": 0.44, "HSE06-D3(BJ)": 0.45, "rev-vdW-DF2": 0.47, "RPBE": 0.66}, "agreement": "The slab's 3 methods with dispersion span 0.03 eV, or 7% of r²SCAN+rVV10's value.", "zero_point_term_to_add_eV": {"r²SCAN+rVV10": -0.02}}, {"quantity": "adsorption energy", "definition": "The energy of the adsorbed complex less that of the reactants apart. It's negative where the gas binds, before it reacts. Only places near the reacting sites were searched.", "eV": {"r²SCAN+rVV10": -0.37, "HSE06-D3(BJ)": -0.56, "rev-vdW-DF2": -0.4, "RPBE": 0.19}, "agreement": "The slab's 3 methods with dispersion agree on the sign, and span 0.19 eV, or 51% of r²SCAN+rVV10's value. RPBE, without dispersion, has the opposite sign to r²SCAN+rVV10.", "zero_point_term_to_add_eV": {"r²SCAN+rVV10": 0.01}}, {"quantity": "reaction energy", "definition": "The energy of the path's end less that of the reactants apart. It's negative where the step releases energy. The product is the minimum in which this path ends, and may not be the lowest.", "eV": {"r²SCAN+rVV10": -2.17, "HSE06-D3(BJ)": -2.46, "rev-vdW-DF2": -1.98, "RPBE": -1.49}, "agreement": "The slab's 3 methods with dispersion agree on the sign, and span 0.48 eV, or 22% of r²SCAN+rVV10's value. RPBE, without dispersion, has the same sign as r²SCAN+rVV10.", "zero_point_term_to_add_eV": {"r²SCAN+rVV10": 0.05}}], "rate_constants": {"about": "log₁₀ of rates in s⁻¹ over one saddle at one site, by harmonic transition-state theory. Each takes its method's energies, and r²SCAN+rVV10's quantum vibrations of the atoms that the zero-point terms cover, with those under 50 cm⁻¹ raised to that. The spread is that of the methods with dispersion. It isn't the whole error, since tunnelling, other paths, anharmonic motion and the other atoms' entropy are left out. None is given where a barrier is too low for the theory, or from a molecule that the method binds by under 3kT. They haven't been checked against measurements, and aren't rates of growth or etching.", "tables": [{"of": "From the gas over the saddle. It's for a free site and an ideal gas at 1 Torr, and holds while adsorbed molecules mostly desorb again. None is given where they would mostly fill the site.", "rates": [{"celsius": 400, "log10_per_second": {"r²SCAN+rVV10": 0.6, "HSE06-D3(BJ)": 1.9, "rev-vdW-DF2": 0.6, "RPBE": -3.8}, "spread_in_decades": 1.3}, {"celsius": 600, "log10_per_second": {"r²SCAN+rVV10": 0.9, "HSE06-D3(BJ)": 1.9, "rev-vdW-DF2": 0.9, "RPBE": -2.5}, "spread_in_decades": 1.0}, {"celsius": 800, "log10_per_second": {"r²SCAN+rVV10": 1.1, "HSE06-D3(BJ)": 1.9, "rev-vdW-DF2": 1.1, "RPBE": -1.7}, "spread_in_decades": 0.8}, {"celsius": 1000, "log10_per_second": {"r²SCAN+rVV10": 1.3, "HSE06-D3(BJ)": 2.0, "rev-vdW-DF2": 1.3, "RPBE": -1.0}, "spread_in_decades": 0.7}]}, {"of": "From the adsorbed complex over the saddle. The molecule can desorb instead, so this doesn't rank gases by how readily they react.", "rates": [{"celsius": 400, "log10_per_second": {"r²SCAN+rVV10": 8.2, "HSE06-D3(BJ)": 8.1, "rev-vdW-DF2": 8.0, "RPBE": null}, "spread_in_decades": 0.2}, {"celsius": 600, "log10_per_second": {"r²SCAN+rVV10": 8.9, "HSE06-D3(BJ)": 8.8, "rev-vdW-DF2": 8.8, "RPBE": null}, "spread_in_decades": 0.1}, {"celsius": 800, "log10_per_second": {"r²SCAN+rVV10": 9.4, "HSE06-D3(BJ)": 9.3, "rev-vdW-DF2": 9.2, "RPBE": null}, "spread_in_decades": 0.2}, {"celsius": 1000, "log10_per_second": {"r²SCAN+rVV10": 9.7, "HSE06-D3(BJ)": 9.6, "rev-vdW-DF2": 9.6, "RPBE": null}, "spread_in_decades": 0.1}]}, {"of": "Backwards from the path's end over the saddle.", "rates": [{"celsius": 400, "log10_per_second": {"r²SCAN+rVV10": -4.1, "HSE06-D3(BJ)": -5.0, "rev-vdW-DF2": -2.7, "RPBE": -3.5}, "spread_in_decades": 2.3}, {"celsius": 600, "log10_per_second": {"r²SCAN+rVV10": -0.3, "HSE06-D3(BJ)": -1.0, "rev-vdW-DF2": 0.8, "RPBE": 0.1}, "spread_in_decades": 1.8}, {"celsius": 800, "log10_per_second": {"r²SCAN+rVV10": 2.1, "HSE06-D3(BJ)": 1.5, "rev-vdW-DF2": 2.9, "RPBE": 2.4}, "spread_in_decades": 1.4}, {"celsius": 1000, "log10_per_second": {"r²SCAN+rVV10": 3.7, "HSE06-D3(BJ)": 3.2, "rev-vdW-DF2": 4.4, "RPBE": 4.0}, "spread_in_decades": 1.2}]}]}, "notes": ["HSE06-D3(BJ)'s values are less sure, since the program warned of the saddle (dispersion reference change)."], "states": {"about": "All of these are r²SCAN+rVV10's, unless a key names another method. An atom's number is its place in the cell, and a bonded neighbour is any atom within about 1.3 times the sum of the covalent radii, which at a saddle can be a mere contact. Energies count from the surface before the step, with any arriving gas far away. An imaginary wavenumber is from DFT's curvature along a direction that the optimiser's model gave, so its size is a lower limit. Stiff vibrations are the harmonic ones above 1300 cm⁻¹, of the atoms around the reacting bonds alone. Bader's charges are left out where their basins were doubtful, and on a slab with covalent bonds between like atoms, where their signs can mislead. Löwdin's are on another scale, and are too positive by the electrons that their orbitals miss, as their mean shows. A slab's gap and edges are those of the whole thin slab at its k-points, surface states and underside included, so they aren't the material's own. Those points omit Γ, so they can overstate even the slab's gap, and serve only to compare states. Where a molecule has no bound empty level, its LUMO is a state of its box. The dipole is the whole cell's, and is positive where its positive end is on top.", "in_order": [{"state": "the surface before the step", "is": "a minimum", "bonded_neighbours_Å": {"Si3": "Si15 2.35, Si17 2.35, Si14 2.35", "Si110": "Si16 2.40, Si2 2.46, Si4 2.47, Si6 2.47"}, "loewdin_charges_e": {"Si3": -0.18, "Si110": 0.15, "mean of all atoms": 0.04}, "gap_eV": {"r²SCAN+rVV10": 0.8, "HSE06-D3(BJ)": 1.12}, "band_edges_from_the_vacuum_eV": {"r²SCAN+rVV10": {"highest_filled": -5.12, "lowest_empty": -4.32}, "HSE06-D3(BJ)": {"highest_filled": -5.25, "lowest_empty": -4.12}}, "dipole_e_Å": -0.23}, {"state": "the arriving gas", "is": "a molecule of GeSiH₆", "lengths_Å": {"Ge112–Si113": 2.36}, "stiff_vibrations_per_cm": [2136, 2145, 2146, 2218, 2227, 2227], "bonded_neighbours_Å": {"Ge112": "H117 1.52, H118 1.52, H119 1.52, Si113 2.36", "Si113": "H116 1.48, H114 1.48, H115 1.48, Ge112 2.36"}, "loewdin_charges_e": {"Ge112": 0.24, "Si113": 0.43, "mean of all atoms": 0.05}, "homo_lumo_gap_eV": {"r²SCAN+rVV10": 7.11, "HSE06-D3(BJ)": 7.27}}, {"state": "the adsorbed complex", "is": "a minimum off the path, the lowest that was found with the gas whole, which may lie at another site", "energy_eV": -0.37, "lengths_Å": {"Ge112–Si113": 2.37, "H119–Si9": 2.85, "Ge112–Si6": 3.93}, "stiff_vibrations_per_cm": [2078, 2109, 2131, 2209, 2221, 2225], "bonded_neighbours_Å": {"Si6": "Si16 2.39, Si17 2.40, Si20 2.40, Si110 2.47", "Si9": "Si23 2.39, Si20 2.40, Si21 2.40, Si109 2.47", "Ge112": "H118 1.53, H117 1.53, H119 1.53, Si113 2.37", "Si113": "H115 1.48, H116 1.48, H114 1.48, Ge112 2.37", "H119": "Ge112 1.53"}, "loewdin_charges_e": {"Si6": 0.06, "Si9": 0.07, "Ge112": 0.21, "Si113": 0.43, "H119": -0.07, "mean of all atoms": 0.04}, "gap_eV": {"r²SCAN+rVV10": 0.78, "HSE06-D3(BJ)": 1.1}, "dipole_e_Å": -0.16}, {"state": "the path's start", "is": "a minimum", "energy_eV": -0.2, "lengths_Å": {"Ge112–Si110": 3.56, "Si113–Si3": 4.05, "Ge112–Si113": 2.38}}, {"state": "the saddle", "is": "a saddle", "energy_eV": 0.07, "lengths_Å": {"Ge112–Si110": 2.98, "Si113–Si3": 2.82, "Ge112–Si113": 2.52}, "angles_deg": {"Si113–Ge112–Si110": 73, "Ge112–Si113–Si3": 154}, "imaginary_wavenumber_per_cm": 163, "stiff_vibrations_per_cm": [2038, 2086, 2101, 2104, 2165, 2231], "bonded_neighbours_Å": {"Si3": "Si15 2.34, Si17 2.35, Si14 2.35, Si113 2.82", "Si110": "Si2 2.48, Si16 2.48, Si6 2.48, Si4 2.48, Ge112 2.98", "Ge112": "H118 1.53, H117 1.53, H119 1.54, Si113 2.52, Si110 2.98", "Si113": "H116 1.48, H115 1.49, H114 1.49, Ge112 2.52, Si3 2.82"}, "loewdin_charges_e": {"Si3": -0.1, "Si110": 0.16, "Ge112": 0.14, "Si113": 0.41, "mean of all atoms": 0.04}, "gap_eV": {"r²SCAN+rVV10": 0.76, "HSE06-D3(BJ)": 1.08}, "dipole_e_Å": -0.26}, {"state": "the path's end", "is": "a minimum", "energy_eV": -2.17, "lengths_Å": {"Ge112–Si110": 2.38, "Si113–Si3": 2.35, "Ge112–Si113": 4.81}, "stiff_vibrations_per_cm": [2115, 2133, 2136, 2191, 2201, 2204], "bonded_neighbours_Å": {"Si3": "Si15 2.33, Si14 2.34, Si17 2.34, Si113 2.35", "Si110": "Ge112 2.38, Si4 2.46, Si2 2.46, Si6 2.47, Si16 2.68", "Ge112": "H118 1.53, H117 1.53, H119 1.53, Si110 2.38", "Si113": "H114 1.49, H115 1.49, H116 1.49, Si3 2.35"}, "loewdin_charges_e": {"Si3": 0.01, "Si110": 0.12, "Ge112": 0.26, "Si113": 0.4, "mean of all atoms": 0.04}, "gap_eV": {"r²SCAN+rVV10": 0.7, "HSE06-D3(BJ)": 1.01}, "dipole_e_Å": -0.11}]}, "structures": {"about": "Positions in Å of the reacting groups and the atoms that hold them, with the vacuum along +z. The slab is periodic in its plane, so two bonded atoms may be printed a cell apart. The minima and saddles are r²SCAN+rVV10's.", "the path's start": "Si2 8.93 0.10 17.57; Si3 5.53 1.92 18.16; Si4 12.10 1.92 17.56; Si6 8.93 3.75 17.57; Si14 6.58 0.13 17.06; Si15 3.46 1.92 17.05; Si16 9.98 1.93 16.44; Si17 6.58 3.72 17.06; Si110 10.00 1.92 18.84; Ge112 9.87 2.02 22.40; Si113 7.62 2.00 21.63; H114 7.37 3.20 20.79; H115 7.36 0.77 20.84; H116 6.70 2.03 22.79; H117 10.65 0.81 21.88; H118 10.61 3.27 21.95; H119 9.91 1.97 23.93", "the saddle": "Si2 8.95 0.11 17.59; Si3 5.55 1.92 18.01; Si4 12.07 1.92 17.63; Si6 8.94 3.74 17.59; Si14 6.62 0.08 17.01; Si15 3.41 1.92 17.05; Si16 10.00 1.93 16.46; Si17 6.62 3.76 17.01; Si110 9.96 1.92 18.93; Ge112 9.14 1.92 21.80; Si113 7.02 1.92 20.42; H114 7.28 3.26 19.82; H115 7.28 0.58 19.83; H116 5.93 1.93 21.43; H117 10.06 0.70 21.80; H118 10.00 3.18 21.85; H119 8.43 1.87 23.17", "the path's end": "Si2 9.01 0.18 17.65; Si3 5.54 1.92 17.77; Si4 12.00 1.92 17.64; Si6 9.01 3.67 17.65; Si14 6.69 0.02 17.03; Si15 3.34 1.92 16.99; Si16 9.99 1.92 16.40; Si17 6.68 3.82 17.03; Si110 10.00 1.92 19.08; Ge112 10.08 1.92 21.46; Si113 5.46 1.93 20.12; H114 6.19 3.11 20.65; H115 6.08 0.69 20.66; H116 4.04 2.00 20.57; H117 10.86 0.70 21.94; H118 10.79 3.18 21.95; H119 8.68 1.88 22.06"}, "run_times": ["relaxations with the learned potential PET-MAD and D3(BJ) (111 atoms): 31 s on 8 vCPUs (AMD EPYC).", "search for the step's paths with the learned potential PET-MAD and D3(BJ) (119 atoms): 2,516 s on 16 vCPUs (AMD EPYC).", "r²SCAN+rVV10 relaxation in our DFT code, with the learned potential PET-MAD choosing the steps, 4 runs (111 to 119 atoms): 46 to 260 s each on 16 vCPUs (AMD EPYC, Intel Xeon).", "r²SCAN+rVV10 single point in our DFT code, with a search for lower electronic states, 7 runs (111 to 119 atoms): 126 to 528 s each on 16 vCPUs (AMD EPYC, Intel Xeon).", "r²SCAN+rVV10 relaxation of a molecule in our DFT code, with the learned potential PET-MAD choosing the steps (8 atoms): 19 s on 8 vCPUs (AMD EPYC).", "r²SCAN+rVV10 single point of a molecule in our DFT code, with a search for lower electronic states (8 atoms): 21 s on 8 vCPUs (AMD EPYC).", "r²SCAN+rVV10 search for saddles and their ends in our DFT code, with the learned potential PET-MAD choosing the steps (119 atoms): 1,903 s on 16 vCPUs (Intel Xeon).", "rev-vdW-DF2 single point of a molecule in our DFT code, with a search for lower electronic states (8 atoms): 23 s on 8 vCPUs (Intel Xeon).", "RPBE single point of a molecule in our DFT code, with a search for lower electronic states (8 atoms): 13 s on 8 vCPUs (Intel Xeon).", "HSE06-D3(BJ) single point of a molecule in our DFT code, with a search for lower electronic states (8 atoms): 26 s on 8 vCPUs (Intel Xeon).", "rev-vdW-DF2 single point in our DFT code, with a search for lower electronic states (111 atoms): 88 s on 16 vCPUs (AMD EPYC).", "RPBE single point in our DFT code, with a search for lower electronic states (111 atoms): 73 s on 16 vCPUs (AMD EPYC).", "HSE06-D3(BJ) single point in our DFT code, with a search for lower electronic states (111 atoms): 20 s on one H200.", "rev-vdW-DF2 single points on 3 structures in our DFT code, with a search for lower electronic states (119 atoms): 395 s on 16 vCPUs (AMD EPYC).", "RPBE single points on 3 structures in our DFT code, with a search for lower electronic states (119 atoms): 327 s on 16 vCPUs (AMD EPYC).", "HSE06-D3(BJ) single points on 3 structures in our DFT code, with a search for lower electronic states (119 atoms): 70 s on one H100.", "r²SCAN+rVV10 force constants by finite differences in our DFT code, 4 runs (111 to 119 atoms): 598 to 2,625 s each on 16 vCPUs (AMD EPYC, Intel Xeon).", "r²SCAN+rVV10 force constants by finite differences in our DFT code (8 atoms): 204 s on 8 vCPUs (Intel Xeon)."]}